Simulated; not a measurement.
{"material": "amorphous SiO₂/largely crystalline HfO₂ with an oxide layer of Po, at 10.9×10¹⁴ cations/cm²", "family": "thinner and thicker dipole layers between amorphous silica and largely crystalline hafnia", "design": {"dopant": "Po", "codopant": null, "share": 50, "cations": 12}, "added_cations_1e14_per_cm2": {"Po": 10.88}, "method": "Learned potentials made this structure. NEP89 quenched the two films, and PET-MAD relaxed them, and then, with every mass set to 25 u, melted the middle of the stack at 5000 K, held it at 3200 K for 4.5 ps, cooled it to 1400 K in 9 ps and then to 100 K, and relaxed it. r²SCAN at 500 eV (PAW, Γ point, dipole correction) then relaxed it for up to 12 steps, towards 0.12 eV/Å. Atoms tagged 0 stayed where the potentials put them, and those tagged 2 moved as one body. The undoped stacks' and crystalline oxides' values were calculated beforehand in the DFT code, with the same PAW files. A threshold shift is the vacuum step of a blank, which is the same stack with a layer of HfO₂, less this stack's. The blank's layer has as many cations as this one. What HSE06 adds to the blank is taken from a blank with eight. No cell was tested for whether bonds still join the silica to the hafnia.", "check_against_measurements": "At this dose the method failed its check. With La, Al and Y, mean shifts from the blank were 0.37 V off, where predicting no shift gives 0.29, though the three came out in the measured order. From the stack with no layer, which wasn't the check's zero, they were 0.20 V off. The measured values were interpolated or scaled from other doses, and the other elements and quantities are unchecked at this one. No measured shift was compared for Po.", "limits": "There is no silicon channel, gate metal or fixed charge, and the layer was put at the interface by hand. The potentials have no explicit long-range electrostatics. PET-MAD's energies favour large dipoles more than r²SCAN's do, so it probably exaggerates differences between layers. The slab's free faces can set its gap. The melt's height is fixed by an assumed volume for each oxide, which the added thickness mostly repeats.", "note": "This is one small glass. Its step scatters from glass to glass by 0.6 to 1.2 V, depending on the layer, so only the mean of many is a prediction. A state's shares are as the DFT code divides it among the atoms, and another division would give other shares.", "zero_of_the_shifts": "The blank only adds HfO₂ to HfO₂, which should shift nothing, yet its vacuum step lies 0.41 ± 0.05 V from that of the stack with no layer, for an unknown cause. So the zero of these shifts is unsure by about that much, and those from the blank were mostly more negative than the measured ones.", "threshold_shift_of_all_cells_V": {"mean": -0.994, "standard_error": 0.062, "cells": 125, "mean_from_the_stack_with_no_layer": -0.578}, "r2SCAN": {"vacuum_step_hafnia_less_silica_eV": -0.945, "slab_gap_eV": 1.695, "highest_filled_state_shares": {"Si": 0.0, "O": 0.75, "Hf": 0.01, "Po": 0.24}, "lowest_empty_state_shares": {"Si": 0.01, "O": 0.47, "Hf": 0.03, "Po": 0.49}, "threshold_shift_V": -1.17, "largest_force_left_eV_per_angstrom": 1.221, "dopants": {"Po": {"effective_coordination_number": 4.05, "oxygen_bond_angstrom": 2.148, "share_of_its_oxygens_on_Si": 0.39, "share_of_its_oxygens_on_Hf": 0.37}}, "Si_O_Si_bridges": 41, "oxygens_on_one_Si": 14, "O_O_bonds": 1}, "structure_from_the_learned_potentials": {"cell_angstrom": [10.5, 10.5, 31.0], "elements": "Si O Si O Si O Si Si O O O Si O Si O O O Si O O O O Si O Si O O O O Si O O O O O O Si Si Si Si Si O O O O O Si O O O O O O O O O Si O O O Si Si O O O Si O Si O O Si Si O O Hf Hf O O Hf O Hf O O O O Hf Hf O Hf O Hf O O Hf O O O O O Hf O Hf O O O O Hf O O O O Hf O O Hf O O Hf Hf O O Hf O Hf Hf O Hf O O O Hf O O O Hf O O O O O O Hf Hf O Po O Po O Po O O O O Po Po O Po O Po Po O O O O O Po Po O O O O Po O O Po O O O O O", "tags": "010100001111110111111101100110010010111010000111100000100001010011010010121221122121122112221112211121211111221211112211122212121221221222121222111111111111111111111111111111111111", "positions_angstrom": [[3.743, 9.258, 7.179], [6.549, 10.275, 12.297], [0.996, 9.025, 6.338], [3.169, 4.379, 9.612], [5.669, 6.847, 7.345], [3.729, 0.395, 7.393], [1.188, 6.043, 6.018], [9.689, 3.949, 5.787], [9.385, 3.165, 20.308], [0.776, 2.264, 10.857], [0.09, 4.55, 9.838], [8.576, 0.303, 8.886], [1.609, 10.22, 10.131], [5.474, 3.979, 12.458], [6.398, 7.084, 8.77], [1.966, 0.709, 12.565], [8.993, 9.296, 12.494], [8.854, 7.706, 12.118], [1.789, 4.696, 11.802], [7.884, 7.65, 16.471], [7.938, 7.025, 13.243], [5.258, 8.15, 13.322], [3.985, 4.706, 6.14], [8.734, 1.179, 13.117], [7.43, 5.598, 13.769], [5.349, 4.508, 5.214], [6.988, 3.467, 7.048], [8.572, 0.444, 10.508], [3.287, 1.773, 10.49], [10.188, 5.199, 8.453], [9.614, 4.097, 7.414], [4.091, 10.016, 20.493], [8.946, 6.193, 8.737], [3.477, 3.138, 6.378], [4.411, 5.297, 12.638], [4.702, 2.614, 8.46], [5.709, 9.694, 13.594], [10.119, 4.43, 13.938], [4.075, 3.064, 9.872], [4.295, 1.884, 7.075], [0.53, 3.83, 11.189], [2.595, 9.152, 6.03], [4.532, 5.652, 7.39], [8.241, 4.316, 5.082], [0.747, 9.041, 7.948], [5.227, 3.43, 10.968], [0.873, 7.145, 13.483], [8.368, 9.115, 8.596], [0.962, 10.035, 20.353], [8.18, 1.117, 6.043], [0.695, 7.567, 5.671], [9.844, 1.242, 8.053], [0.072, 10.287, 5.85], [0.232, 5.026, 5.201], [0.545, 5.75, 14.271], [2.716, 5.594, 5.615], [6.854, 4.629, 5.896], [5.634, 1.477, 6.263], [7.288, 1.22, 8.454], [6.665, 9.86, 14.9], [9.772, 1.103, 6.401], [8.118, 0.162, 12.046], [5.046, 8.304, 6.843], [3.22, 8.6, 8.572], [8.11, 7.61, 10.714], [7.997, 7.52, 9.103], [6.85, 6.189, 6.406], [1.738, 8.846, 9.236], [0.929, 5.877, 7.629], [10.278, 2.436, 5.603], [1.903, 1.088, 10.976], [7.044, 1.832, 6.958], [2.822, 0.63, 18.158], [3.117, 3.024, 23.906], [5.433, 1.097, 20.763], [1.868, 6.516, 25.492], [5.971, 4.771, 25.916], [1.719, 1.342, 21.93], [2.632, 10.007, 21.833], [0.721, 4.767, 25.918], [1.868, 3.018, 25.492], [2.903, 4.504, 16.471], [8.366, 3.018, 23.906], [7.07, 4.734, 21.746], [9.55, 1.289, 22.235], [9.78, 8.266, 24.388], [7.118, 3.019, 25.493], [7.582, 4.483, 18.718], [2.896, 3.052, 21.784], [0.724, 8.267, 25.912], [4.53, 8.27, 24.388], [5.645, 10.02, 24.102], [1.698, 4.693, 22.116], [8.105, 2.922, 21.87], [4.236, 1.368, 22.326], [0.723, 1.269, 25.915], [8.365, 6.522, 23.906], [8.815, 0.627, 19.93], [5.22, 8.354, 18.428], [5.462, 8.334, 20.583], [3.164, 4.772, 25.864], [8.119, 6.618, 21.79], [0.394, 6.515, 24.102], [9.864, 8.184, 18.489], [6.806, 6.719, 20.105], [6.938, 1.205, 22.193], [8.131, 10.102, 21.666], [9.521, 8.344, 21.905], [0.396, 3.019, 24.102], [3.115, 10.018, 23.904], [1.764, 8.19, 21.945], [9.781, 4.767, 24.389], [1.493, 6.337, 20.265], [4.224, 4.725, 22.163], [0.214, 1.401, 20.425], [1.491, 3.104, 20.094], [8.415, 1.272, 25.864], [1.867, 10.017, 25.489], [0.432, 8.063, 20.305], [4.291, 8.129, 22.271], [6.765, 2.618, 20.157], [9.781, 1.269, 24.388], [5.973, 1.269, 25.918], [7.117, 6.52, 25.491], [8.26, 2.36, 18.602], [3.165, 8.269, 25.863], [2.933, 6.43, 21.802], [3.165, 1.271, 25.857], [4.281, 1.901, 16.144], [8.412, 4.77, 25.861], [4.53, 4.77, 24.389], [9.514, 4.808, 22.282], [8.416, 8.269, 25.864], [8.365, 10.02, 23.907], [0.305, 4.728, 20.633], [5.644, 3.019, 24.104], [3.116, 6.519, 23.906], [5.974, 8.272, 25.915], [9.42, 6.338, 20.197], [0.392, 10.018, 24.102], [3.866, 4.44, 15.406], [4.533, 1.269, 24.386], [7.119, 10.019, 25.493], [5.644, 6.521, 24.101], [0.341, 3.344, 16.914], [6.602, 10.019, 20.234], [3.311, 2.718, 18.034], [4.104, 6.701, 20.112], [2.922, 6.096, 10.856], [1.747, 0.674, 15.35], [9.951, 4.029, 12.376], [3.118, 8.569, 16.373], [8.862, 3.387, 16.875], [5.965, 3.143, 16.012], [7.648, 9.603, 16.659], [1.47, 7.488, 10.088], [5.962, 4.747, 19.959], [9.436, 10.316, 15.865], [3.217, 1.676, 14.129], [8.925, 6.388, 18.072], [2.434, 7.083, 12.94], [10.317, 1.761, 18.274], [5.144, 3.752, 17.837], [5.24, 2.869, 13.612], [6.174, 5.758, 14.797], [3.649, 7.22, 18.008], [1.674, 9.792, 17.186], [4.342, 0.04, 13.838], [6.876, 1.65, 17.286], [0.619, 8.462, 14.386], [6.935, 4.66, 12.535], [10.419, 0.022, 14.054], [0.259, 3.178, 14.732], [7.008, 8.317, 22.019], [4.258, 6.572, 14.319], [2.122, 8.357, 18.785], [4.093, 2.583, 20.054], [0.157, 5.019, 18.275], [10.353, 7.13, 12.202], [8.636, 4.818, 14.503]]}, "structure_after_r2SCAN": {"cell_angstrom": [10.5, 10.5, 31.0], "elements": "Si O Si O Si O Si Si O O O Si O Si O O O Si O O O O Si O Si O O O O Si O O O O O O Si Si Si Si Si O O O O O Si O O O O O O O O O Si O O O Si Si O O O Si O Si O O Si Si O O Hf Hf O O Hf O Hf O O O O Hf Hf O Hf O Hf O O Hf O O O O O Hf O Hf O O O O Hf O O O O Hf O O Hf O O Hf Hf O O Hf O Hf Hf O Hf O O O Hf O O O Hf O O O O O O Hf Hf O Po O Po O Po O O O O Po Po O Po O Po Po O O O O O Po Po O O O O Po O O Po O O O O O", "tags": "010100001111110111111101100110010010111010000111100000100001010011010010121221122121122112221112211121211111221211112211122212121221221222121222111111111111111111111111111111111111", "positions_angstrom": [[3.743, 9.258, 7.179], [6.762, 10.1, 12.367], [0.996, 9.025, 6.338], [3.171, 4.424, 9.577], [5.669, 6.847, 7.345], [3.729, 0.395, 7.393], [1.188, 6.043, 6.018], [9.689, 3.949, 5.787], [10.298, 2.953, 20.25], [0.819, 2.234, 10.816], [0.121, 4.539, 9.817], [8.578, 0.299, 8.905], [1.688, 10.253, 10.114], [5.574, 4.0, 12.24], [6.398, 7.084, 8.77], [2.098, 0.74, 12.578], [9.19, 9.174, 12.446], [8.954, 7.598, 12.116], [1.827, 4.64, 11.759], [8.476, 7.377, 16.535], [8.114, 6.874, 13.286], [5.32, 7.966, 13.228], [3.985, 4.706, 6.14], [8.957, 1.054, 13.152], [7.535, 5.452, 13.772], [5.349, 4.508, 5.214], [6.988, 3.467, 7.048], [8.623, 0.402, 10.524], [3.354, 1.857, 10.544], [10.188, 5.199, 8.453], [9.614, 4.097, 7.414], [4.966, 9.894, 20.294], [8.946, 6.193, 8.737], [3.477, 3.138, 6.378], [4.544, 5.295, 12.444], [4.702, 2.614, 8.46], [5.86, 9.449, 13.588], [10.222, 4.228, 13.908], [4.096, 3.122, 9.84], [4.295, 1.884, 7.075], [0.555, 3.792, 11.156], [2.595, 9.152, 6.03], [4.532, 5.652, 7.39], [8.241, 4.316, 5.082], [0.747, 9.041, 7.948], [5.385, 3.563, 10.715], [0.922, 6.994, 13.495], [8.357, 9.106, 8.62], [1.855, 9.881, 20.278], [8.18, 1.117, 6.043], [0.695, 7.567, 5.671], [9.844, 1.242, 8.053], [0.072, 10.287, 5.85], [0.232, 5.026, 5.201], [0.538, 5.619, 14.296], [2.716, 5.594, 5.615], [6.854, 4.629, 5.896], [5.634, 1.477, 6.263], [7.288, 1.22, 8.454], [6.778, 9.427, 14.952], [9.772, 1.103, 6.401], [8.308, 0.047, 12.099], [5.046, 8.304, 6.843], [3.22, 8.6, 8.572], [8.136, 7.53, 10.741], [7.998, 7.51, 9.128], [6.85, 6.189, 6.406], [1.745, 8.86, 9.247], [0.929, 5.877, 7.629], [10.278, 2.436, 5.603], [1.988, 1.098, 11.011], [7.044, 1.832, 6.958], [3.471, 0.361, 17.905], [3.998, 2.87, 23.784], [6.296, 0.992, 20.635], [2.75, 6.362, 25.371], [6.853, 4.616, 25.795], [2.625, 1.187, 21.846], [3.556, 9.856, 21.708], [1.603, 4.612, 25.797], [2.75, 2.864, 25.371], [3.102, 4.832, 16.207], [9.248, 2.863, 23.785], [7.905, 4.621, 21.525], [10.422, 1.126, 22.118], [10.662, 8.112, 24.267], [8.0, 2.864, 25.371], [8.618, 4.298, 18.69], [3.827, 2.913, 21.666], [1.605, 8.112, 25.791], [5.412, 8.116, 24.266], [6.527, 9.866, 23.981], [2.593, 4.557, 21.977], [8.978, 2.819, 21.774], [5.101, 1.115, 22.214], [1.605, 1.114, 25.794], [9.247, 6.367, 23.784], [9.755, 0.424, 19.806], [5.964, 8.27, 18.144], [6.343, 8.208, 20.378], [4.046, 4.617, 25.743], [8.954, 6.453, 21.666], [1.276, 6.36, 23.981], [10.681, 8.039, 18.465], [7.794, 6.626, 19.759], [7.813, 1.054, 22.055], [9.002, 9.953, 21.539], [10.384, 8.205, 21.84], [1.278, 2.864, 23.981], [3.996, 9.863, 23.783], [2.664, 8.022, 21.833], [10.662, 4.612, 24.268], [2.405, 6.168, 20.104], [5.12, 4.638, 22.088], [1.157, 1.243, 20.362], [2.424, 2.918, 20.002], [9.297, 1.118, 25.742], [2.749, 9.862, 25.368], [1.316, 7.893, 20.234], [5.188, 8.019, 22.102], [7.702, 2.482, 20.059], [10.663, 1.115, 24.267], [6.854, 1.114, 25.796], [7.998, 6.365, 25.37], [9.218, 2.116, 18.58], [4.047, 8.114, 25.741], [3.84, 6.269, 21.666], [4.046, 1.116, 25.736], [4.97, 1.874, 15.848], [9.294, 4.615, 25.739], [5.412, 4.615, 24.268], [10.377, 4.6, 22.167], [9.298, 8.115, 25.743], [9.246, 9.866, 23.786], [1.203, 4.546, 20.489], [6.526, 2.865, 23.982], [3.997, 6.365, 23.784], [6.855, 8.117, 25.794], [10.337, 6.188, 20.19], [1.274, 9.863, 23.981], [3.452, 4.344, 14.858], [5.414, 1.114, 24.265], [8.0, 9.864, 25.372], [6.526, 6.366, 23.98], [1.186, 3.317, 16.726], [7.495, 9.877, 20.066], [4.027, 2.331, 17.616], [5.019, 6.555, 19.935], [2.926, 6.075, 10.846], [1.966, 0.433, 15.396], [9.957, 4.001, 12.317], [3.578, 8.326, 16.21], [9.365, 2.929, 16.687], [7.329, 2.695, 16.093], [7.831, 9.255, 16.672], [1.489, 7.517, 10.11], [6.839, 4.466, 19.677], [9.557, 10.152, 15.823], [3.714, 1.661, 14.099], [9.58, 6.283, 18.133], [2.48, 6.919, 12.973], [11.231, 1.705, 18.151], [6.24, 3.865, 17.396], [5.261, 2.755, 13.214], [6.274, 5.611, 14.77], [4.349, 7.113, 17.876], [2.144, 9.588, 17.068], [4.57, -0.081, 13.808], [7.523, 1.279, 17.605], [0.728, 8.327, 14.396], [7.064, 4.568, 12.487], [10.695, -0.072, 14.145], [0.526, 2.977, 14.508], [7.846, 8.136, 21.842], [4.353, 6.389, 14.303], [2.926, 8.264, 18.727], [5.173, 2.664, 20.154], [0.843, 4.762, 18.248], [10.443, 6.981, 12.184], [8.701, 4.558, 14.511]]}, "run_times": ["melt and quench of 2 cells with the learned potential PET-MAD, 64 runs (180 atoms): 2,282 to 5,614 s each on 4 vCPUs (AMD EPYC, Intel Xeon).", "r²SCAN relaxation, 125 runs (180 atoms): 620 to 2,383 s each on 16 vCPUs (AMD EPYC, Intel Xeon).", "HSE06 single point, 4 runs (180 atoms): 995 to 1,113 s each on 16 vCPUs (AMD EPYC)."]}